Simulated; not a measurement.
{"formula": "K2(OH)Br", "space_group": "P2_1/m", "property": "dielectric response", "method": {"name": "r²SCAN perturbation theory, at 0 K", "program": "dft"}, "notes": ["Harmonic stretches of bonds to H lie several per cent above the real ones.", "Any group that turns in the real crystal, and would add to the static permittivity, is held here in one orientation.", "The indices and the reflectance, at normal incidence, hold well below the gap and above the vibrations, and the polarisability is by Clausius and Mossotti's relation. A single permittivity is a mean over directions, and the single index and the reflectance follow from the mean electronic permittivity. The principal indices are listed lowest first, and the birefringence is their spread.", "Tensors have x along a and y in the plane of a and b, and a Born tensor is that of the atom at its site's listed position, with a row for each direction of the field. An element's sites are numbered in the structure's order.", "The listed frequencies are harmonic, at Γ and transverse, with each degenerate set given once. Stability away from Γ wasn't calculated.", "The remaining notes are on the crystal's structure and ground state.", "The gap in r²SCAN is typically 20 to 30% too narrow, by our tests."], "values": {"static_permittivity": 5.67, "electronic_permittivity": 2.4, "ionic_permittivity": 3.27, "refractive_index": 1.55, "principal_refractive_indices": [1.541, 1.548, 1.555], "birefringence": 0.014, "reflectance_below_the_gap": 0.046, "electronic_polarisability_Å3_per_formula_unit": 8.7, "static_permittivity_tensor": [[5.38, 0, 0.02], [0, 6.24, 0], [0.02, 0, 5.4]], "electronic_permittivity_tensor": [[2.38, 0, -0.01], [0, 2.42, 0], [-0.01, 0, 2.39]], "born_charges_e": [{"site": "K1", "mean": 1.11, "tensor": [[1.09, 0, -0.02], [0, 1.11, 0], [-0.03, 0, 1.12]]}, {"site": "K2", "mean": 1.13, "tensor": [[1.16, 0, 0.03], [0, 1.08, 0], [0.04, 0, 1.15]]}, {"site": "O", "mean": -1.38, "tensor": [[-1.23, 0, 0.04], [0, -1.53, 0], [0.05, 0, -1.39]]}, {"site": "H", "mean": 0.24, "tensor": [[0.08, 0, -0.05], [0, 0.42, 0], [-0.07, 0, 0.23]]}, {"site": "Br", "mean": -1.09, "tensor": [[-1.1, 0, 0], [0, -1.08, 0], [0.01, 0, -1.11]]}], "infrared_active_frequencies_cm-1": [82, 83, 96, 105, 107, 159, 207, 211, 255, 553, 586, 3763], "permittivity_that_each_adds": [0.04, 0.65, 0.72, 0.46, 0.0, 0.11, 0.53, 0.41, 0.23, 0.1, 0.04, 0.0], "other_optical_frequencies_cm-1": [50, 53, 60, 93, 95, 113, 113, 136, 155, 205, 209, 250, 557, 594, 3762], "highest_polar_longitudinal_frequency_cm-1": 3763}, "structure": {"cell": {"a": 6.71, "b": 4.248, "c": 8.47, "beta": 108.15}, "sites": [["K", "2e", 0.205, 0.25, 0.3818], ["K", "2e", 0.2098, 0.25, 0.966], ["O", "2e", 0.8135, 0.25, 0.8281], ["H", "2e", 0.6622, 0.25, 0.7887], ["Br", "2e", 0.6784, 0.25, 0.3]], "relaxed_in": "r²SCAN", "starting_structure": "a calculated one from the Materials Project"}, "ground_state": {"method": "r²SCAN", "program": "dft", "energy_above_hull_meV_per_atom": 3, "magnetic_order": "none"}, "notes_on_the_results": {"notes": ["Of the 3.27 that the ions add to the mean permittivity, 0.72 comes from the vibration at 96 cm⁻¹ (kinetic energy 60% K and 40% Br), 0.65 from that at 83 cm⁻¹ (54% Br and 38% K) and 0.53 from that at 207 cm⁻¹ (81% O and 17% K). The polar vibrations' mean frequency, weighted by what each adds and taken over inverse squares, is 115 cm⁻¹.", "The lowest optical vibration's kinetic energy is 79% Br and 18% K, and the highest one's 94% H.", "The structure's symmetry forbids piezoelectricity."], "on_the_method": {"known_error": "In our tests against measurements, in r²SCAN, electronic permittivities of main-group and closed-shell compounds were typically 4% too high (65 crystals), and static ones under 20 were 4% off (85, mostly measured at room temperature), but no tested crystal was molecular or hydrogen-bonded."}}, "run_times": {"this_property": ["r²SCAN DFPT Γ-point phonons, permittivity and Born charges with their ground state (10 atoms, 36 k-points, further k-points of its own for the field's response): 19 s on 16 vCPUs (AMD EPYC)."]}}